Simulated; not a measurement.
{"title": "The resistivity that dilute V adds to RuAl", "method": "Plane-wave PAW DFT in our DFT code, at 570 eV with a Fermi–Dirac smearing of 0.1 eV. In a small cell of 64 sites, r²SCAN relaxed each defect from one or more shaken starts with no symmetry, and the lowest end was searched for lower electronic and magnetic states in each functional but LAK, which is run without spin, and only where r²SCAN finds no moment. A moment that gains under 0.01 eV is dropped. That form, and up to two within 0.2 eV of it, were then relaxed with their symmetry held in a large cell of 216 sites at the crystal's own lattice, which chose between them. The resistivity is that of a lone defect in the infinite metal, to all orders in the large cell's self-consistent potential (on 4×4×4 k-points), and is averaged over its equivalent sites and orientations. One at.% is one defect for each 100 of the crystal's atoms. PBEsol, RPBE and LAK take the same structure, scaled to their own volume of the crystal. It's the cold, dilute limit, with no phonons, clusters or Kondo effect, and with no spin–orbit coupling unless that is named.", "our tests": "In our r²SCAN tests on about ten symmetric defects in six good metals, a denser mesh or a smearing of 0.04 eV changed the resistivity by at most 2%, and a cell of half the size by at most 4% (or 5% for one very weak scatterer). On 28 impurities' places, about twice as many fresh starts of the same kinds found nothing lower by more than about 0.01 eV, but other kinds of start often did. The functionals' spread is no bound on the error. Where H, B, C, N, O, F, P, S, Cl or Ar stands for a host atom, it was also searched from farther off that site. That found a lower form or pair at about one site in five, as their records say. Other guests had that search only in a few roomy hosts. About 600 of the searched sites also had a wider search in VASP, which led to a still lower form or pair at about 4% of them, so some of the rest probably have one too.", "lab check": "This method passed its lab check on elemental metals. The main method differed from the measured residual resistivities of 67 solutes and vacancies, in 12 elemental metals, by 30% on average, where our limit for passing is 35%. The 6 vacancies were off by a factor of 1.6 on average (5 too high), and the 12 solutes in cobalt by a factor of 1.6 on average (11 too low). The worst was a magnetic solute, too low by a factor of 4.9 in r²SCAN, but within a quarter in three other functionals. The main method differed from 6 less certain values, among them Ru's only two, by a factor of 2.3 on average. We found no measurement for Rh, Ir or a compound.", "host": {"formula": "RuAl", "structure": "CsCl type", "space group": "Pm-3m (221)", "a, b and c in r²SCAN, Å": [2.984, 2.984, 2.984]}, "defects": [{"defect": "V on the Ru site", "the added resistivity in the dilute limit, in µΩ·cm per at.%, as a mean over directions": {"r²SCAN": 5.72, "PBEsol": 6.43, "RPBE": 6.34, "LAK": 5.48}, "the methods' range, as % of their mean": 16, "that resistivity from the small cell, in r²SCAN": {"relaxed": 5.87, "with the host's atoms left on their sites": 4.76}, "the relaxed defect, in r²SCAN": {"nearest atoms' distances from it, Å (and those of their sites in the perfect crystal)": ["2 Ru at 2.63 (2.85)", "2 Al at 2.64 (2.43)", "4 Al at 2.72 (2.59)", "2 Al at 2.79 (2.74)", "2 Ru at 2.88 (2.99)", "2 Ru at 3.05 (3.12)"], "largest move of a host atom, Å": 0.22, "distance from the site's middle, Å": 0.19, "swelling of the crystal at a fixed number of sites, Å³, from the stress": 2.7, "Bader charge, e": 0.81, "host atoms' median Bader charges, e": {"Ru": -2.12, "Al": 2.12}}, "search": {"starts": 1}, "doubts": ["Some of these results are doubtful; see the notes after them."], "notes_on_the_results": {"doubts": ["In r²SCAN it lies 0.8 eV above two separate defects, V on the Al site and Al on the Ru site, so it's probably only metastable against parting into those."]}}, {"defect": "V on the Al site", "the added resistivity in the dilute limit, in µΩ·cm per at.%, as a mean over directions": {"r²SCAN": 3.87, "PBEsol": 3.84, "RPBE": 3.89, "LAK": 3.85}, "the methods' range, as % of their mean": 1, "that resistivity from the small cell, in r²SCAN": {"relaxed": 3.89, "with the host's atoms left on their sites": 3.98}, "the relaxed defect, in r²SCAN": {"nearest atoms' distances from it, Å (and those of their sites in the perfect crystal)": ["8 Ru at 2.57 (2.58)", "6 Al at 2.99 (2.98)"], "largest move of a host atom, Å": 0.02, "swelling of the crystal at a fixed number of sites, Å³, from the stress": -0.2, "Bader charge, e": 1.23, "host atoms' median Bader charges, e": {"Ru": -2.12, "Al": 2.12}}, "search": {"starts": 1}}], "where it sits": {"about": "Each place's energy over the lowest one's, in eV, with any host atom that it replaces returned to the crystal. Vibrations are left out, and this doesn't say how much dissolves. The energies depend on the host's chemical potentials, and are given at the two outer bounds, where one of its own point defects costs nothing. A compound that forms a second phase first can stop an eV or more short of either. A functional is left out if those defects lack it, or if in it they would form by themselves. A place that is lowest at both bounds is lowest at any composition, and otherwise these don't settle it.", "at the bound that is rich in Ru": {"on the Ru site": {"r²SCAN": 2.7, "PBEsol": 2.94, "RPBE": 2.69}, "on the Al site": {"r²SCAN": 0.0, "PBEsol": 0.0, "RPBE": 0.0}}, "at the bound that is rich in Al": {"on the Ru site": {"r²SCAN": 0.8, "PBEsol": 0.67, "RPBE": 0.61}, "on the Al site": {"r²SCAN": 0.0, "PBEsol": 0.0, "RPBE": 0.0}}, "halfway between those": {"on the Ru site": {"r²SCAN": 1.75, "PBEsol": 1.8, "RPBE": 1.65}, "on the Al site": {"r²SCAN": 0.0, "PBEsol": 0.0, "RPBE": 0.0}}}, "series": ["The resistivity of V in place of an atom in conductors for wiring", "The resistivity of foreign atoms on the Ru site of RuAl", "The resistivity of foreign atoms on the Al site of RuAl"], "structures, in r²SCAN": {"crystal": {"primitive vectors, Å": [[2.9836, 0.0, 0.0], [0.0, 2.9836, 0.0], [0.0, 0.0, 2.9836]], "atoms, Å": ["Ru 0 0 0", "Al 1.4918 1.4918 1.4918"], "supercell, in primitive vectors": [[3, 3, 3], [-3, 3, -3], [-3, -3, 3]]}, "V on the Ru site": {"place in the crystal, Å": [0.0, 0.0, 0.0], "nearest atoms, from there": ["V 0.134 0 0.134", "Al -1.522 -1.512 -1.522", "Al -1.522 1.512 -1.522", "Al 1.536 -1.569 -1.581", "Al -1.581 1.569 1.536", "Al 1.536 1.569 -1.581", "Al -1.581 -1.569 1.536", "Ru 2.764 0 0.014", "Ru 0.014 0 2.764", "Al 1.598 1.634 1.598", "Al 1.598 -1.634 1.598", "Ru 0.009 2.87 0.009", "Ru 0.009 -2.87 0.009", "Ru -2.913 0 0.007", "Ru 0.007 0 -2.913", "Ru 2.987 0 2.987", "Ru 2.985 0 -2.989", "Ru -2.989 0 2.985", "Ru -2.987 0 -2.987", "Ru -0.009 -2.994 2.993", "Ru 2.993 2.994 -0.009", "Ru 2.993 -2.994 -0.009", "Ru -0.009 2.994 2.993", "Ru -0.01 2.993 -2.995", "Ru -0.01 -2.993 -2.995", "Ru -2.995 2.993 -0.01", "Ru -2.995 -2.993 -0.01"]}, "V on the Al site": {"place in the crystal, Å": [1.492, 1.492, 1.492], "nearest atoms, from there": ["V 0 0 0", "Ru 1.483 -1.483 -1.483", "Ru 1.483 1.483 -1.483", "Ru 1.483 -1.483 1.483", "Ru -1.483 -1.483 -1.483", "Ru -1.483 -1.483 1.483", "Ru -1.483 1.483 -1.483", "Ru -1.483 1.483 1.483", "Ru 1.483 1.483 1.483", "Al 2.988 0 0", "Al -2.988 0 0", "Al 0 0 2.988", "Al 0 0 -2.988", "Al 0 2.988 0", "Al 0 -2.988 0", "Al 0 2.986 -2.986", "Al 0 -2.986 2.986", "Al 0 -2.986 -2.986", "Al 2.986 2.986 0", "Al 2.986 -2.986 0", "Al 2.986 0 2.986", "Al 2.986 0 -2.986", "Al -2.986 0 2.986", "Al -2.986 2.986 0", "Al 0 2.986 2.986", "Al -2.986 -2.986 0", "Al -2.986 0 -2.986"]}}, "run_times": ["r²SCAN relaxation of the perfect crystal in our DFT code (2 atoms): 7 s on 8 vCPUs (AMD EPYC).", "r²SCAN relaxations from several starts, without symmetry, in our DFT code, 2 runs (64 atoms): 779 to 876 s each on 16 vCPUs (AMD EPYC, Intel Xeon).", "r²SCAN search for lower electronic states in our DFT code, 2 runs (64 atoms): 382 to 493 s each on 16 vCPUs (AMD EPYC, Intel Xeon 6975P-C).", "PBEsol stresses of the perfect crystal, for its volume, in our DFT code (2 atoms): 9 s on 8 vCPUs (AMD EPYC).", "PBEsol search for lower electronic states in our DFT code, 2 runs (64 atoms): 210 to 343 s each on 16 vCPUs (Intel Xeon, Intel Xeon 6975P-C).", "RPBE stresses of the perfect crystal, for its volume, in our DFT code (2 atoms): 11 s on 8 vCPUs (AMD EPYC).", "RPBE search for lower electronic states in our DFT code, 2 runs (64 atoms): 142 to 234 s each on 16 vCPUs (Intel Xeon 6975P-C).", "r²SCAN relaxation in our DFT code, 2 runs (216 atoms): 244 to 359 s each on 16 vCPUs (AMD EPYC, Intel Xeon).", "r²SCAN residual resistivity in our DFT code, in which at least one calculation stopped for want of memory: 1,018 s on 16 vCPUs (Intel Xeon 6975P-C).", "r²SCAN residual resistivity in our DFT code (216 atoms): 357 s on 32 vCPUs (AMD EPYC).", "PBEsol residual resistivity in our DFT code, in which at least one calculation stopped for want of memory: 399 s on 16 vCPUs (Intel Xeon).", "PBEsol residual resistivity in our DFT code (216 atoms): 573 s on 32 vCPUs (AMD EPYC 9755).", "RPBE residual resistivity in our DFT code, in which at least one calculation stopped for want of memory: 529 s on 16 vCPUs (Intel Xeon 6975P-C).", "RPBE residual resistivity in our DFT code (216 atoms): 528 s on 32 vCPUs (AMD EPYC 9755).", "LAK stresses of the perfect crystal, for its volume, in our DFT code (2 atoms): 10 s on 8 vCPUs (AMD EPYC).", "LAK residual resistivity in our DFT code, in which at least one calculation stopped for want of memory: 607 s on 16 vCPUs (AMD EPYC 9755).", "LAK residual resistivity in our DFT code (216 atoms): 330 s on 32 vCPUs (AMD EPYC).", "r²SCAN residual resistivity in our DFT code, 5 runs (64 to 216 atoms): 42 to 508 s each on 16 vCPUs (AMD EPYC, AMD EPYC 9755, Intel Xeon, Intel Xeon 6975P-C).", "r²SCAN single point on the perfect supercell in our DFT code, 2 runs (64 to 216 atoms): 7 to 30 s each on 16 vCPUs (AMD EPYC).", "PBEsol single point on the perfect supercell in our DFT code (216 atoms): 22 s on 16 vCPUs (AMD EPYC).", "RPBE single point on the perfect supercell in our DFT code (216 atoms): 27 s on 16 vCPUs (AMD EPYC).", "r²SCAN stresses of the perfect crystal, for its volume, in our DFT code (2 atoms): 10 s on 8 vCPUs (AMD EPYC).", "PBEsol residual resistivity in our DFT code (216 atoms): 446 s on 16 vCPUs (Intel Xeon).", "RPBE residual resistivity in our DFT code (216 atoms): 199 s on 16 vCPUs (AMD EPYC).", "LAK residual resistivity in our DFT code (216 atoms): 411 s on 16 vCPUs (Intel Xeon)."]}